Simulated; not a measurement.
{"formula": "Ti2Te", "space_group": "C2/m", "property": "orbital make-up of the electronic states", "method": {"name": "r²SCAN, with Löwdin's projections of the states", "program": "our DFT code", "known_error": "In our tests on 61 crystals, our DFT code and VASP agreed within 0.05 eV on a centre and 1 point on a share nine times in ten, but another choice of orbitals often changes a share by 10 to 60% of itself, and typically moves a centre by 0.1 eV, or by 0.3 for an early metal's d and 0.7 for a metal's p."}, "notes": ["Our DFT code projects the states on free atoms' orbitals, made orthogonal by Löwdin's method, and our own script averages over energy, so counts and shares are approximate.", "A shell's centre is the mean energy of the middle 80% of its filled states, over all its element's atoms, and its marks are the means around their 10% and 90% points. Its count includes its share of the bonds, so a formally empty shell has one too.", "Energies are from the Fermi level, and states are counted down to −17 eV. A shell may have gaps between its marks, so its centre is a mean and needn't be a level. Weight in a distant band can pull a mark far out, and the centre too.", "Densities of states are of both spins, and are converged to about 5%, except beside narrow peaks and in dips. Those at the Fermi level are averaged over about 0.1 eV, so beside a steep edge they take in its tail.", "The rest of the states lies in shells that aren't named, such as most elements' outer s, or in no orbital, as between the atoms. Most metals' empty p shells aren't projected on, so their neighbours' counts and shares take in part of that weight.", "These states are calculated without spin–orbit coupling, which would split Te 5p.", "The remaining notes are on the crystal's structure and ground state.", "r²SCAN can give a metal moments that are too large, or that the real one lacks, and can choose the wrong order."], "caution": "The crystal's structure or ground state is in some doubt; see the notes after the results.", "values": {"filled_shells": {"Ti 3d": {"electrons_per_atom": 3.0, "centre_eV": -1.38, "lower_mark_eV": -4.1, "upper_mark_eV": -0.3}, "Te 5s": {"electrons_per_atom": 1.7, "centre_eV": -12.4, "lower_mark_eV": -13.1, "upper_mark_eV": -9.3}, "Te 5p": {"electrons_per_atom": 4.4, "centre_eV": -4.12, "lower_mark_eV": -5.9, "upper_mark_eV": -2.1}}, "states_at_the_fermi_level_per_eV_per_atom": 0.62, "mean_states_per_eV_per_atom_in_ranges_from_the_fermi_level": {"−1.5 to 0 eV": 1.02, "−0.3 to 0 eV": 0.71, "0 to 0.3 eV": 0.68, "0 to 1.5 eV": 0.99}, "shares_at_the_fermi_level_percent": {"Ti 3d": 89, "Te 5p": 4, "the rest": 6}, "states_at_the_fermi_level_per_eV_per_atom_of_its_element": {"Ti 3d": 0.83, "Te 5s": 0.007, "Te 5p": 0.082}}, "structure": {"cell": {"a": 14.3, "b": 3.676, "c": 9.449, "beta": 91.25}, "sites": [["Ti", "4i", 0.082, 0, 0.4198], ["Ti", "4i", 0.2106, 0, 0.1309], ["Ti", "4i", 0.262, 0, 0.6058], ["Ti", "4i", 0.4053, 0, 0.3632], ["Te", "4i", 0.1469, 0, 0.8537], ["Te", "4i", 0.4257, 0, 0.8036]], "relaxed_in": "r²SCAN", "starting_structure": "a calculated one from the Open Quantum Materials Database"}, "ground_state": {"method": "r²SCAN", "program": "our DFT code", "energy_above_hull_meV_per_atom": 33, "magnetic_order": "antiferromagnetic"}, "notes_on_the_results": {"notes": ["Within 1.5 eV of the Fermi level the density of states, per eV and atom and averaged over about 0.1 eV, is highest (1.51) at the upper end of that range. Within 1.5 eV of the Fermi level it is lowest (0.62) at the Fermi level.", "The remaining notes are on the crystal's structure and ground state.", "Learned potentials relaxed some other structures of this formula and put them higher, and DFT didn't calculate them, so one may still be lower."]}, "run_times": {"this_property": ["Our DFT code, r²SCAN single point with density of states (24 atoms, 120 k-points, 630-point k-mesh for the density of states, spin-polarised): 9.7 min on 16 vCPUs (AMD EPYC)."]}}